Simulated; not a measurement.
{"formula": "AgBiMo2O8", "space_group": "I-4", "property": "Pockels effect", "method": {"name": "r²SCAN perturbation theory for χ⁽²⁾, the Raman tensors, the Born charges and the vibrations at Γ, in a clamped cell at 0 K and at low optical frequency", "program": "The DFT code, with our own scripts for combining those by Veithen, Gonze and Ghosez's formula", "known_error": "In our tests on ten bulk crystals with gaps over 1.5 eV in r²SCAN, a main entry was typically 16% from the measured one and 0.6 to 1.3 times it, but three or four times off against films of AlN and GaN, and other entries were rougher."}, "notes": ["r is in Voigt's notation, with x, y and z along a, b and c. Symmetry gives the entries that aren't listed, and all change sign in the inverted crystal.", "Each largest value is over all polarisations of the light and directions of the field. The field's sense, which isn't given, is the one that makes r positive, and its parts' signs follow that.", "A field E changes the refractive index n by −n³rE/2.", "The tests that give the known error had no compound of Bi.", "The values leave out spin–orbit coupling.", "The remaining notes are on the crystal's structure and ground state.", "r²SCAN puts Cu's and Ag's filled d levels too high, so such a compound's gap is typically 0.8 to 1.5 eV too narrow, and can close.", "With spin–orbit coupling a gap in r²SCAN is usually too narrow, so it needn't be nearer the real one than the gap without."], "structure": {"cell": {"a": 5.286, "c": 11.486}, "sites": [["Ag", "2a", 0, 0, 0], ["Bi", "2c", 0, 0.5, 0.25], ["Mo", "2b", 0, 0, 0.5], ["Mo", "2d", 0, 0.5, 0.75], ["O", "8g", 0.1443, 0.238, 0.4126], ["O", "8g", 0.1559, 0.7398, 0.8319]], "relaxed_in": "r²SCAN", "starting_structure": "a calculated one from the Open Quantum Materials Database"}, "values": {"largest_r_pm_per_V": 9.36, "largest_n3r_pm_per_V": 120, "largest_n3r_over_the_permittivity_along_the_field_pm_per_V": 2.0, "of_the_largest_r": {"light_polarised": "at θ = 50° from z and φ = −29° from x", "field": "at θ = 65° from z and φ = −1° from x", "electrons_part_pm_per_V": 1.19, "ions_part_pm_per_V": 8.17, "clamped_permittivity_along_the_field": 62.5, "vibrations_that_give_most": [{"frequency_cm-1": 56, "part_pm_per_V": 6.04, "kinetic_energy": "54% on Bi, 19% on O, 15% on Ag and 12% on Mo"}, {"frequency_cm-1": 44, "part_pm_per_V": 1.67, "kinetic_energy": "50% on Bi, 27% on Mo and 23% on O"}]}, "of_the_largest_n3r_over_the_permittivity": {"light_polarised": "at θ = 50° from z and φ = −30° from x", "field": "at θ = 78° from z and φ = 0° from x", "refractive_index": 2.336, "r_pm_per_V": 9.14, "electrons_part_pm_per_V": 1.16, "ions_part_pm_per_V": 7.98, "clamped_permittivity_along_the_field": 58.4, "vibrations_that_give_most": [{"frequency_cm-1": 56, "part_pm_per_V": 6.55, "kinetic_energy": "54% on Bi, 19% on O, 15% on Ag and 12% on Mo"}]}, "r_pm_per_V": {"r51": 7.43, "r63": -5.76, "r41": -4.36, "r13": 3.51}, "electrons_parts_pm_per_V": {"r51": 1.03, "r63": -0.38, "r41": -0.42, "r13": 0.94}, "ions_parts_pm_per_V": {"r51": 6.39, "r63": -5.38, "r41": -3.94, "r13": 2.57}, "refractive_indices_for_light_polarised": {"across c": 2.383, "along c": 2.275}}, "ground_state": {"method": "r²SCAN", "program": "dft", "energy_above_hull_meV_per_atom": 0, "magnetic_order": "none"}, "notes_on_the_results": {"notes": ["The electrons' response keeps r²SCAN's own gap, which is about 2.4 eV on its k-mesh, though a mesh can miss the band edges. The cell is clamped, as above its acoustic resonances, so the part that a piezoelectric strain adds is left out.", "The product n³r is largest for about the same light and field as r."]}, "run_times": {"this_property": ["r²SCAN DFPT Raman tensors and χ⁽²⁾ with their ground state (12 atoms, 5×5×5 k-mesh, further k-points of its own for the field's response): 54 s on 16 vCPUs (AMD EPYC).", "r²SCAN DFPT Γ-point phonons, permittivity and Born charges with their ground state (12 atoms, 5×5×5 k-mesh, further k-points of its own for the field's response): 34 s on 16 vCPUs (AMD EPYC).", "r²SCAN DFPT Γ-point phonons with their ground state (12 atoms, 432 k-points): 66 s on 16 vCPUs (AMD EPYC).", "Together these used 41 vCPU-minutes."]}}